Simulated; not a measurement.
{"formula": "NaCrF6", "space_group": "Pnma", "property": "magnetic ground state among collinear orders", "method": {"name": "r²SCAN+U (U = 1 eV on Cr)", "program": "dft", "known_error": "On oxides and halides with a U in our tests, it told rightly whether a magnet has a net moment or is an antiferromagnet in 158 of 184, missed measured ordered moments by 0.3 μB on average, and gave an order to 10 of 11 that really have none. Its competing phases and elements may have used one too. Put on one zero, their energies agreed within 0.13 meV per atom in nine of ten, but about one magnetic run in fifty ended in another state."}, "notes": ["The moments are spins alone, and a site's is that within a sphere whose radius is about 0.4 of its atom's shortest bond.", "A label such as F1 counts that element's sites, in the structure's order.", "In our tests on five chlorides and bromides, the gap in r²SCAN with a U was up to 1.5 eV too narrow. We have tested no fluoride, whose gap may be several eV too narrow."], "caution": "Some of these results are doubtful; see the notes after them.", "structure": {"cell": {"a": 9.417, "b": 5.836, "c": 7.603}, "sites": [["Na", "4c", 0.0028, 0.25, 0.1651], ["Cr", "4c", 0.23, 0.25, 0.6169], ["F", "4c", 0.1653, 0.25, 0.4003], ["F", "4c", 0.305, 0.25, 0.8217], ["F", "8d", 0.1072, 0.0339, 0.6749], ["F", "8d", 0.1419, 0.5365, 0.0494]], "relaxed_in": "r²SCAN+U (U = 1 eV on Cr)", "starting_structure": "a calculated one from the Materials Project"}, "values": {"magnetic_order": "ferromagnetic", "kind_of_order_is_decided_in_this_method": false, "net_moment_μB_per_formula_unit": 1.0, "magnetisation_T": 0.11, "site_moments_μB": {"Cr": 0.85, "F1": -0.04, "F2": -0.06}, "list_of_orders": [{"order": "spins opposed in half of the Cr–Cr pairs at 4.81 Å, half at 5.52 Å and none at 7.30 Å", "energy_meV_per_magnetic_atom": 0.0}, {"order": "spins opposed in half of the Cr–Cr pairs at 4.81 Å, half at 5.52 Å and all at 7.30 Å", "energy_meV_per_magnetic_atom": 0.0}, {"order": "parallel spins", "energy_meV_per_magnetic_atom": 0}, {"order": "spins opposed in all of the Cr–Cr pairs at 4.81 Å, all at 5.52 Å and none at 7.30 Å", "energy_meV_per_magnetic_atom": 0.2}]}, "ground_state": {"method": "r²SCAN+U", "program": "dft", "energy_above_hull_meV_per_atom": 0}, "notes_on_the_results": {"notes": ["By their coarse meshes of k-points, the list's energies can be several meV off.", "The lowest orders that were compared lie within 1 meV per magnetic atom of each other, so in this method the crystal would order only below about 10 K, if at all, unless other pairs of spins couple more strongly.", "The magnetic order is undecided, since the lowest states are too close to rank with confidence. One of them has opposed spins and no net moment, and the values are for another.", "This is the lowest state found from 13 collinear starts. The list's distances and energies, per Cr, are from rougher runs with fewer k-points, on the structure relaxed from parallel spins. The gap depends on the order: in r²SCAN+U and on the same k-points, another state, with opposed spins and no net moment, has a gap that is 0.13 eV wider. The list leaves out further states, from +0.4 up.", "The electrons with a U may settle in several states, and this is the lowest that a search found in this cell."]}}